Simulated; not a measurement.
{"formula": "Cu4Au2Al", "space_group": "I4/mmm", "property": "orbital make-up of the electronic states", "method": {"name": "r²SCAN, with Löwdin's projections of the states", "program": "our DFT code", "known_error": "In our tests on 61 crystals, our DFT code and VASP agreed within 0.05 eV on a centre and 1 point on a share nine times in ten, but another choice of orbitals often changes a share by 10 to 60% of itself, and typically moves a centre by 0.1 eV, or by 0.3 for an early metal's d and 0.7 for a metal's p."}, "notes": ["Our DFT code projects the states on free atoms' orbitals, made orthogonal by Löwdin's method, and our own script averages over energy, so counts and shares are approximate.", "A shell's centre is the mean energy of the middle 80% of its filled states, over all its element's atoms, and its marks are the means around their 10% and 90% points. Its count includes its share of the bonds, so a formally empty shell has one too.", "Energies are from the Fermi level, and states are counted down to −12 eV, or −17 for Al 3p. A shell may have gaps between its marks, so its centre is a mean and needn't be a level. Weight in a distant band can pull a mark far out, and the centre too.", "Densities of states are of both spins, and are converged to about 5%, except beside narrow peaks and in dips. Those at the Fermi level are averaged over about 0.1 eV, so beside a steep edge they take in its tail.", "These states are calculated without spin–orbit coupling, which would split Au 5d."], "caution": "Some of these results are doubtful; see the notes after them.", "values": {"filled_shells": {"Cu 3d": {"electrons_per_atom": 9.8, "centre_eV": -2.91, "lower_mark_eV": -4.5, "upper_mark_eV": -2.0}, "Au 5d": {"electrons_per_atom": 9.7, "centre_eV": -5.29, "lower_mark_eV": -6.6, "upper_mark_eV": -2.8}, "Al 3p": {"electrons_per_atom": 2.8, "centre_eV": -4.27, "lower_mark_eV": -7.4, "upper_mark_eV": -0.5}}, "states_at_the_fermi_level_per_eV_per_atom": 0.28, "mean_states_per_eV_per_atom_in_ranges_from_the_fermi_level": {"−1.5 to 0 eV": 0.28, "−0.3 to 0 eV": 0.31, "0 to 0.3 eV": 0.3, "0 to 1.5 eV": 0.25}, "shares_at_the_fermi_level_percent": {"Al 3p": 27, "Cu 3d": 23, "Au 5d": 10, "the rest": 40}, "states_at_the_fermi_level_per_eV_per_atom_of_its_element": {"Cu 3d": 0.11, "Au 5d": 0.1, "Al 3p": 0.54}}, "structure": {"cell": {"a": 5.189, "c": 7.642}, "sites": [["Cu", "8f", 0.25, 0.25, 0.25], ["Au", "4c", 0, 0.5, 0], ["Al", "2a", 0, 0, 0]], "relaxed_in": "r²SCAN", "starting_structure": "a calculated one from the Alexandria database"}, "ground_state": {"method": "r²SCAN", "program": "our DFT code", "energy_above_hull_meV_per_atom": 65, "magnetic_order": "none"}, "notes_on_the_results": {"notes": ["Within 1.5 eV of the Fermi level the density of states, per eV and atom and averaged over about 0.1 eV, is highest (0.33) at the lower end of that range. Within 1.5 eV of the Fermi level it is lowest (0.18) at +1.25 eV.", "The rest of the states lies in shells that aren't named, such as most elements' outer s, or in no orbital, as between the atoms. At the Fermi level it is so large that the named shells are a poor description. Most metals' empty p shells aren't projected on, so their neighbours' counts and shares take in part of that weight."]}, "run_times": {"this_property": ["Our DFT code, r²SCAN single point with density of states (7 atoms, 9×9×9 k-mesh, 17×17×17 k-mesh for the density of states): 20 s on 16 vCPUs (Intel Xeon)."]}}